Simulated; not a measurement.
{"formula": "RbAu4Ga4", "space_group": "I4/m", "property": "relaxed structure and formation energy", "method": {"name": "r²SCAN", "program": "our DFT code", "known_error": "On alloys and other crystals with few anions or none in our tests, it missed measured formation enthalpies by 0.05 eV per atom and volumes by 1.5% on average. Its competing phases and elements may have used any of our builds. Put on one zero, their energies agreed within 0.13 meV per atom in nine of ten, but about one magnetic run in fifty ended in another state."}, "notes": ["A learned potential took the relaxation's first steps, and DFT finished it. No distortion of lower symmetry was looked for, except any that an order of spins or orbitals brings, so the crystal may be unstable against one.", "The values with spin–orbit coupling rest on a further run, with no atom moved. All the others leave it out. In our tests on six compounds, our DFT code and VASP differed by 0.01 eV per atom on average in the coupling's effect on the formation energy.", "The hull is built from a list of measured and predicted phases of these elements, in the same method. Most of those were relaxed by a learned potential and then loosely by DFT, which in a few left the potential's cell as it was.", "In our tests the cohesive energies of 22 transition metals missed by 0.4 eV per atom on average, and a compound carries its elements' errors in proportion.", "The states at the Fermi level are averaged over about 0.1 eV.", "The formation energy is relative to bcc Rb, fcc Au and α-Ga.", "Our list of phases has no other structure of this formula, so none was compared."], "values": {"formation_energy_eV_per_atom": -0.336, "energy_above_hull_meV_per_atom": 0, "cohesive_energy_eV_per_atom": 3.2, "band_gap_eV": 0.0, "states_at_fermi_level_per_eV_per_atom": 0.17, "unenhanced_sommerfeld_coefficient_mJ_per_K2_per_mol_of_atoms": 0.39, "density_g_per_cm3": 9.86, "volume_Å3_per_atom": 21.56, "magnetic_order": "none", "formation_energy_with_spin_orbit_eV_per_atom": -0.348, "band_gap_with_spin_orbit_eV": 0.0, "states_at_fermi_level_with_spin_orbit_per_eV_per_atom": 0.17, "dimensions_of_bonding": 3, "is_polar": false, "nearest_neighbours_Å": {"Au–Ga": 2.59, "Rb–Au": 3.4}, "neighbours": {"Rb": "12 Au (4 at 3.40 and 8 at 3.98 Å) and 4 Ga at 3.65 Å", "Au": "5 Ga (2 at 2.59, 2 at 2.61 and 1 at 2.80 Å), 2 Au at 2.98 Å and 3 Rb (1 at 3.40 and 2 at 3.98 Å)", "Ga": "5 Au (2 at 2.59, 2 at 2.61 and 1 at 2.80 Å), 5 Ga (1 at 2.83 and 4 at 3.14 Å) and 1 Rb at 3.65 Å"}, "lowest_mixture_of_other_formulas": [{"formula": "RbAu3Ga2", "space_group": "Pnma", "share_of_atoms": 0.667, "formation_energy_eV_per_atom": -0.361, "structure_is_from": "the Materials Project"}, {"formula": "AuGa2", "space_group": "Fm-3m", "share_of_atoms": 0.333, "formation_energy_eV_per_atom": -0.225, "structure_is_from": "the Materials Project"}], "energy_above_that_mixture_meV_per_atom": -20}, "structure": {"cell": {"a": 8.952, "c": 4.842}, "sites": [["Rb", "2a", 0, 0, 0], ["Au", "8h", 0.1917, 0.3277, 0], ["Ga", "8h", 0.1148, 0.6084, 0]], "relaxed_in": "r²SCAN", "before_relaxation": {"source": "a calculated one from the Alexandria database", "space_group": "I4/m", "cell": {"a": 9.104, "c": 4.886}, "sites": [["Rb", "2a", 0, 0, 0], ["Au", "8h", 0.1916, 0.3278, 0], ["Ga", "8h", 0.115, 0.6085, 0]]}}, "notes_on_the_results": {"notes": ["The relaxed crystal is itself among the listed phases, one from Alexandria.", "No lower state came from starting with parallel spins."]}, "run_times": {"relaxation_and_ground_state": ["The learned potential PET-MAD, first guess at the structure, which DFT may not use (9 atoms): 16 s on 4 vCPUs (AMD EPYC).", "Our DFT code, r²SCAN single point, 5 runs (9 atoms): from 8 s (45 k-points, spin-polarised) to 25 s (500 k-points) on 4 vCPUs (Intel Xeon), summing to 76 s.", "Our DFT code, r²SCAN relaxation (9 atoms, 180 k-points, 5 steps): 21 s on 16 vCPUs (Intel Xeon).", "Our DFT code, r²SCAN single point with band energies (9 atoms, 256 k-points, bands at 193 k-points): 20 s on 16 vCPUs (Intel Xeon).", "Our DFT code, r²SCAN single point with density of states (9 atoms, 192 k-points, 1,536-point k-mesh for the density of states): 11 s on 16 vCPUs (Intel Xeon).", "Our DFT code, r²SCAN+SOC single point with density of states (9 atoms, 192 k-points, 1,536-point k-mesh for the density of states): 28 s on 16 vCPUs (Intel Xeon).", "Together these used 27 vCPU-minutes."]}}